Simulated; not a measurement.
{"material": "amorphous ErNbO₄ on Si₃Ge", "family": "amorphous insulators on silicon, germanium and other cubic channels", "design": {"channel": "Si3Ge", "host": "Nb", "guest": "Er", "share": 0.5, "nitrogen": 0}, "what": "one periodic stack of amorphous ErNbO₄ and Si₃Ge(001), with two interfaces", "formula": "Er19Nb19Ge24O92Si64", "method": "A stack is periodic, with two abrupt interfaces on Si₃Ge(001), and has no native oxide, interlayer, hydrogen or fixed charge. The insulator has just enough extra anions to take the electrons of the faces' cut bonds. The channel is an unstrained, ordered cell of eight atoms, and not a random alloy. The insulator was melted and quenched between the faces by the learned potential PET-MAD, with every mass set to 25 u, under restraints that keep the channel whole, its back bonds free of anions, the anions apart and the film unpolarised. Then r²SCAN relaxed it for up to about eight steps at one k-point, with the channel's inner planes held, and lined up the two sides by the potentials at their atoms. The insulator's edges are medians over 6 cells of the glass alone, which PET-MAD quenched and r²SCAN relaxed. They are from PBE0 with 1/ε∞ of exact exchange, in one snapshot of PET-MAD's zero-point and 300 K vibrations. The channel's edges are HSE06's at r²SCAN's lattice, with the valence edge raised as spin–orbit coupling raises r²SCAN's. The code is our DFT code, but for the channel's lattice and spin–orbit shift and the glass's ε∞, which are VASP's.", "check_against_measurements": {"summary": "This method failed its check, against internal photoemission from one group on 12 channels and photoemission from seven groups on silicon. Between channels, a change in the insulator's conduction edge over the channel's valence edge was 0.68 eV off (root mean square), where 0.5 was allowed and predicting no change gives 0.70. A change of insulator was 0.69 eV off for electrons, against 0.64, and 0.87 for holes, against 0.92. Without silica, both were about twice as far off as predicting no change. Against internal photoemission, the conduction edges of insulators other than silica lay 0.5 eV too low on silicon, on average, and 0.5 eV too high on germanium. Barriers for holes were 0.7 eV too high on average, and Al₂O₃'s and HfO₂'s on silicon 0.9 to 2.3 eV too high. Nine of the alloy channels weren't compared, SiGe among them. The channel's gap, which the barrier for electrons subtracts, is unchecked, as are the density, the permittivity and the bonds.", "properties": {}}, "known_limit": "Where our DFT code holds a lanthanide's 4f shell in the core, it uses pslibrary's PAW files with an added f projector. That projector was set by agreement with VASP, so a repeat in VASP isn't wholly independent.", "caveats": ["The potential feels no long-range field, and it sets where the ions near the interface end up, and so the interface's dipole. Melting eight pairs again in r²SCAN moved their mean barriers by up to 0.7 eV, and the standard errors leave that out.", "A stack has a gap if r²SCAN gives it over 0.3 eV at its one k-point. The others are averaged in, and the mean is unsound if they are the majority.", "The learned potential treated Er as Y. DFT has Er with its 4f shell in the core, so the edges leave out any 4f levels.", "By our own rule, a cell is partly crystallised if its cations' strongest Bragg peak is over half a perfect crystal's. Glassy ones have 0.15 to 0.4 of it, and some lie between.", "The hybrid's gaps of these glasses can miss those of real films by about 2 eV either way. Silica's is 9.9 eV against a measured 8.9 (Afanas'ev and Stesmans, 2000)."], "this_stack": {"electron_barrier_ev": 0.559, "hole_barrier_ev": 3.888, "r2scan_gap_at_one_k_point_ev": 0.177}, "mean_of_all_stacks": {"electron_barrier_ev": 0.683, "hole_barrier_ev": 3.765, "percent_with_a_gap": 60.0}, "partly_crystallised": false, "strongest_bragg_peak_of_the_cations": 0.295, "mean_atom_of_the_channel_faces": {"bonds_to_insulator_anions": 2.0, "bonds_to_insulator_cations": 0.0, "bonds_along_the_face": 0.0, "share_with_under_four_bonds": 0.0}, "largest_force_left_ev_angstrom": 0.314, "quench_ps": 13.8, "structure_from_learned_potential": {"lattice_angstrom": [[10.99, 0.0, 0.0], [0.0, 10.99, 0.0], [0.0, 0.0, 33.61]], "sites_fractional": [["Si", 0.9639, 0.986, 0.4139], ["Si", 0.2694, 0.2817, 0.4141], ["Si", 0.0297, 0.5219, 0.4127], ["Si", 0.2385, 0.7219, 0.4095], ["Si", 0.5293, 0.017, 0.4131], ["Si", 0.7312, 0.22, 0.4084], ["Si", 0.4677, 0.4915, 0.4098], ["Si", 0.7614, 0.7792, 0.4111], ["Ge", 0.1269, 0.377, 0.3688], ["Si", 0.3785, 0.1304, 0.375], ["Ge", 0.1204, 0.8767, 0.3751], ["Si", 0.3706, 0.6233, 0.3645], ["Ge", 0.6204, 0.3753, 0.373], ["Si", 0.8723, 0.1197, 0.3666], ["Ge", 0.6259, 0.8804, 0.3668], ["Si", 0.8784, 0.63, 0.3739], ["Si", 0.9997, 0.2502, 0.3281], ["Ge", 0.2514, 0.0022, 0.3315], ["Si", 0.9997, 0.7513, 0.3296], ["Ge", 0.2478, 0.4978, 0.3245], ["Si", 0.4984, 0.2489, 0.3292], ["Ge", 0.7504, 0.0007, 0.3242], ["Si", 0.4996, 0.7509, 0.3271], ["Ge", 0.7527, 0.5024, 0.3306], ["Si", 0.1236, 0.1264, 0.2861], ["Si", 0.3764, 0.3736, 0.2861], ["Si", 0.1236, 0.6264, 0.2861], ["Si", 0.3764, 0.8736, 0.2861], ["Si", 0.6236, 0.1264, 0.2861], ["Si", 0.8764, 0.3736, 0.2861], ["Si", 0.6236, 0.6264, 0.2861], ["Si", 0.8764, 0.8736, 0.2861], ["Si", 0.9986, 0.0014, 0.2461], ["Si", 0.2514, 0.2486, 0.2461], ["Si", 0.9986, 0.5014, 0.2461], ["Si", 0.2514, 0.7486, 0.2461], ["Si", 0.4986, 0.0014, 0.2461], ["Si", 0.7514, 0.2486, 0.2461], ["Si", 0.4986, 0.5014, 0.2461], ["Si", 0.7514, 0.7486, 0.2461], ["Ge", 0.1236, 0.3736, 0.2053], ["Si", 0.3764, 0.1264, 0.2053], ["Ge", 0.1236, 0.8736, 0.2053], ["Si", 0.3764, 0.6264, 0.2053], ["Ge", 0.6236, 0.3736, 0.2053], ["Si", 0.8764, 0.1264, 0.2053], ["Ge", 0.6236, 0.8736, 0.2053], ["Si", 0.8764, 0.6264, 0.2053], ["Si", 0.9986, 0.2486, 0.1635], ["Ge", 0.2514, 0.0014, 0.1635], ["Si", 0.9986, 0.7486, 0.1635], ["Ge", 0.2514, 0.5014, 0.1635], ["Si", 0.4986, 0.2486, 0.1635], ["Ge", 0.7514, 0.0014, 0.1635], ["Si", 0.4986, 0.7486, 0.1635], ["Ge", 0.7514, 0.5014, 0.1635], ["Si", 0.1236, 0.1264, 0.1226], ["Si", 0.3764, 0.3736, 0.1226], ["Si", 0.1236, 0.6264, 0.1226], ["Si", 0.3764, 0.8736, 0.1226], ["Si", 0.6236, 0.1264, 0.1226], ["Si", 0.8764, 0.3736, 0.1226], ["Si", 0.6236, 0.6264, 0.1226], ["Si", 0.8764, 0.8736, 0.1226], ["Si", 0.9981, 0.0027, 0.0818], ["Si", 0.2478, 0.2517, 0.082], ["Si", 0.9919, 0.5086, 0.0827], ["Si", 0.253, 0.7475, 0.0832], ["Si", 0.5019, 0.9973, 0.0845], ["Si", 0.7538, 0.2452, 0.0821], ["Si", 0.4998, 0.4984, 0.0816], ["Si", 0.7518, 0.7466, 0.0802], ["Ge", 0.1095, 0.3759, 0.0434], ["Si", 0.384, 0.1259, 0.0458], ["Ge", 0.1265, 0.8749, 0.0438], ["Si", 0.3749, 0.6233, 0.0416], ["Ge", 0.6183, 0.3611, 0.0418], ["Si", 0.883, 0.1298, 0.0388], ["Ge", 0.6151, 0.8674, 0.0411], ["Si", 0.8778, 0.6295, 0.036], ["Si", 0.984, 0.2741, 0.9963], ["Ge", 0.2745, 0.9915, 0.0037], ["Si", 0.029, 0.744, 0.9983], ["Ge", 0.2219, 0.5182, 0.0021], ["Si", 0.5114, 0.219, 0.9998], ["Ge", 0.7303, 0.0149, 0.002], ["Si", 0.4704, 0.7634, 0.9993], ["Ge", 0.7619, 0.4669, 0.9999], ["O", 0.72, 0.6577, 0.7839], ["O", 0.0261, 0.351, 0.7921], ["Er", 0.1759, 0.8887, 0.9207], ["O", 0.1709, 0.1831, 0.7553], ["Er", 0.0374, 0.4893, 0.6553], ["Er", 0.2185, 0.5775, 0.8971], ["O", 0.8381, 0.5848, 0.6773], ["O", 0.0952, 0.1923, 0.854], ["O", 0.6131, 0.3626, 0.5281], ["O", 0.113, 0.9246, 0.6381], ["Nb", 0.6562, 0.9718, 0.5889], ["Nb", 0.9881, 0.3506, 0.8473], ["O", 0.4738, 0.7907, 0.7502], ["Er", 0.2536, 0.2663, 0.935], ["Nb", 0.4233, 0.8748, 0.8747], ["O", 0.011, 0.8324, 0.9604], ["Nb", 0.831, 0.6189, 0.7416], ["O", 0.6491, 0.1651, 0.9008], ["O", 0.6802, 0.4765, 0.9534], ["Er", 0.0602, 0.7553, 0.8186], ["O", 0.4706, 0.7567, 0.8329], ["O", 0.863, 0.8801, 0.4254], ["Nb", 0.4989, 0.7509, 0.464], ["O", 0.4916, 0.9513, 0.922], ["O", 0.6165, 0.1232, 0.9845], ["O", 0.7542, 0.7892, 0.7186], ["O", 0.8436, 0.0386, 0.7156], ["O", 0.6279, 0.124, 0.4315], ["O", 0.4412, 0.5052, 0.5825], ["Er", 0.6903, 0.8114, 0.8266], ["Er", 0.0045, 0.2591, 0.4688], ["O", 0.1117, 0.6665, 0.659], ["O", 0.4909, 0.7417, 0.5175], ["O", 0.5919, 0.7101, 0.6569], ["O", 0.0304, 0.0153, 0.8059], ["O", 0.6457, 0.5527, 0.8788], ["O", 0.3197, 0.0659, 0.6947], ["Nb", 0.6636, 0.6427, 0.9241], ["Er", 0.8932, 0.8188, 0.904], ["O", 0.838, 0.4359, 0.8473], ["O", 0.5977, 0.2785, 0.7734], ["O", 0.318, 0.589, 0.7494], ["Er", 0.491, 0.7015, 0.5818], ["O", 0.6772, 0.5535, 0.5975], ["Nb", 0.4224, 0.3596, 0.8415], ["O", 0.8791, 0.7794, 0.8395], ["O", 0.9358, 0.4263, 0.6041], ["O", 0.8507, 0.8067, 0.6382], ["O", 0.1271, 0.6417, 0.9831], ["O", 0.8872, 0.2602, 0.5274], ["O", 0.4687, 0.5013, 0.8111], ["O", 0.762, 0.9589, 0.9521], ["O", 0.5496, 0.99, 0.7027], ["O", 0.6721, 0.7488, 0.4488], ["O", 0.6062, 0.3332, 0.8492], ["Nb", 0.2112, 0.7951, 0.6477], ["Nb", 0.6519, 0.0025, 0.9084], ["Er", 0.9677, 0.1537, 0.7603], ["O", 0.6714, 0.7987, 0.8949], ["O", 0.3516, 0.3206, 0.7296], ["O", 0.3128, 0.8147, 0.6939], ["Nb", 0.7471, 0.6791, 0.6382], ["O", 0.2252, 0.6017, 0.8265], ["Er", 0.7004, 0.2037, 0.501], ["O", 0.8699, 0.3564, 0.9793], ["O", 0.5691, 0.9687, 0.8522], ["O", 0.3763, 0.5088, 0.664], ["O", 0.6654, 0.8007, 0.5862], ["O", 0.9802, 0.6587, 0.762], ["Er", 0.4645, 0.134, 0.6502], ["O", 0.5013, 0.58, 0.4472], ["O", 0.1232, 0.3723, 0.7013], ["Nb", 0.5204, 0.3413, 0.7285], ["O", 0.8234, 0.6598, 0.9369], ["O", 0.989, 0.4463, 0.4508], ["O", 0.4303, 0.1824, 0.8411], ["O", 0.3225, 0.7596, 0.608], ["Er", 0.6308, 0.1433, 0.8238], ["O", 0.5719, 0.5024, 0.728], ["Nb", 0.707, 0.9451, 0.7264], ["O", 0.3744, 0.3845, 0.4253], ["Nb", 0.3374, 0.4111, 0.623], ["O", 0.3825, 0.0238, 0.7744], ["O", 0.2409, 0.0496, 0.9557], ["O", 0.1951, 0.2449, 0.4529], ["O", 0.54, 0.6986, 0.9624], ["O", 0.0233, 0.9759, 0.8909], ["O", 0.7381, 0.0294, 0.6325], ["Er", 0.7324, 0.3551, 0.8994], ["O", 0.0888, 0.7338, 0.8847], ["O", 0.2791, 0.3287, 0.8113], ["O", 0.135, 0.6236, 0.4244], ["O", 0.794, 0.9928, 0.8698], ["O", 0.6941, 0.057, 0.5425], ["O", 0.8025, 0.2612, 0.4488], ["Nb", 0.5952, 0.4037, 0.58], ["O", 0.4251, 0.2644, 0.9651], ["Er", 0.2524, 0.1225, 0.8155], ["Nb", 0.9487, 0.081, 0.8535], ["O", 0.4974, 0.9995, 0.6033], ["O", 0.0529, 0.1315, 0.6902], ["O", 0.3612, 0.8566, 0.9868], ["O", 0.6844, 0.9656, 0.7797], ["O", 0.2966, 0.2561, 0.6503], ["O", 0.3467, 0.4026, 0.8882], ["O", 0.3352, 0.7557, 0.9036], ["O", 0.7203, 0.2909, 0.5987], ["O", 0.9589, 0.1577, 0.6095], ["Nb", 0.1996, 0.2058, 0.6996], ["O", 0.4799, 0.2945, 0.605], ["O", 0.1824, 0.4478, 0.6109], ["O", 0.2475, 0.462, 0.954], ["O", 0.8418, 0.1635, 0.8103], ["O", 0.9917, 0.0687, 0.4516], ["O", 0.894, 0.2343, 0.8832], ["Nb", 0.4008, 0.9364, 0.7301], ["O", 0.0837, 0.4431, 0.8792], ["O", 0.4997, 0.9285, 0.4509], ["O", 0.5737, 0.2565, 0.6854], ["O", 0.3295, 0.7562, 0.4464], ["O", 0.2443, 0.8103, 0.7894], ["O", 0.2868, 0.9674, 0.8652], ["Er", 0.198, 0.4246, 0.763], ["Nb", 0.8844, 0.2815, 0.5838], ["Er", 0.6758, 0.4697, 0.8052], ["O", 0.8144, 0.4603, 0.7532], ["Er", 0.4571, 0.646, 0.7034], ["O", 0.0783, 0.2401, 0.9627], ["Nb", 0.3467, 0.681, 0.7965], ["Er", 0.9346, 0.0062, 0.6513]]}, "structure_after_r2scan": {"lattice_angstrom": [[10.99, 0.0, 0.0], [0.0, 10.99, 0.0], [0.0, 0.0, 33.61]], "sites_fractional": [["Si", 0.9632, 0.9866, 0.4117], ["Si", 0.2668, 0.2806, 0.4124], ["Si", 0.0282, 0.5185, 0.4107], ["Si", 0.2366, 0.7172, 0.4078], ["Si", 0.5284, 0.0146, 0.4114], ["Si", 0.7303, 0.2184, 0.4097], ["Si", 0.4654, 0.4891, 0.4074], ["Si", 0.7622, 0.7796, 0.4091], ["Ge", 0.1254, 0.3754, 0.3676], ["Si", 0.3776, 0.1292, 0.375], ["Ge", 0.121, 0.8757, 0.3752], ["Si", 0.3692, 0.6216, 0.3631], ["Ge", 0.6215, 0.3742, 0.3735], ["Si", 0.8708, 0.1218, 0.3665], ["Ge", 0.6251, 0.8793, 0.3656], ["Si", 0.878, 0.6293, 0.3736], ["Si", 0.9984, 0.2492, 0.3273], ["Ge", 0.2514, 0.0016, 0.3309], ["Si", 0.9997, 0.751, 0.3295], ["Ge", 0.2468, 0.4964, 0.3234], ["Si", 0.4987, 0.2481, 0.3293], ["Ge", 0.7506, 0.0018, 0.3237], ["Si", 0.4984, 0.7495, 0.3263], ["Ge", 0.7527, 0.502, 0.3302], ["Si", 0.1236, 0.1264, 0.2861], ["Si", 0.3764, 0.3736, 0.2861], ["Si", 0.1236, 0.6264, 0.2861], ["Si", 0.3764, 0.8736, 0.2861], ["Si", 0.6236, 0.1264, 0.2861], ["Si", 0.8764, 0.3736, 0.2861], ["Si", 0.6236, 0.6264, 0.2861], ["Si", 0.8764, 0.8736, 0.2861], ["Si", 0.9986, 0.0014, 0.2461], ["Si", 0.2514, 0.2486, 0.2461], ["Si", 0.9986, 0.5014, 0.2461], ["Si", 0.2514, 0.7486, 0.2461], ["Si", 0.4986, 0.0014, 0.2461], ["Si", 0.7514, 0.2486, 0.2461], ["Si", 0.4986, 0.5014, 0.2461], ["Si", 0.7514, 0.7486, 0.2461], ["Ge", 0.1236, 0.3736, 0.2053], ["Si", 0.3764, 0.1264, 0.2053], ["Ge", 0.1236, 0.8736, 0.2053], ["Si", 0.3764, 0.6264, 0.2053], ["Ge", 0.6236, 0.3736, 0.2053], ["Si", 0.8764, 0.1264, 0.2053], ["Ge", 0.6236, 0.8736, 0.2053], ["Si", 0.8764, 0.6264, 0.2053], ["Si", 0.9986, 0.2486, 0.1635], ["Ge", 0.2514, 0.0014, 0.1635], ["Si", 0.9986, 0.7486, 0.1635], ["Ge", 0.2514, 0.5014, 0.1635], ["Si", 0.4986, 0.2486, 0.1635], ["Ge", 0.7514, 0.0014, 0.1635], ["Si", 0.4986, 0.7486, 0.1635], ["Ge", 0.7514, 0.5014, 0.1635], ["Si", 0.1236, 0.1264, 0.1226], ["Si", 0.3764, 0.3736, 0.1226], ["Si", 0.1236, 0.6264, 0.1226], ["Si", 0.3764, 0.8736, 0.1226], ["Si", 0.6236, 0.1264, 0.1226], ["Si", 0.8764, 0.3736, 0.1226], ["Si", 0.6236, 0.6264, 0.1226], ["Si", 0.8764, 0.8736, 0.1226], ["Si", 0.9994, 0.0017, 0.0816], ["Si", 0.2497, 0.251, 0.082], ["Si", 0.9936, 0.5077, 0.0824], ["Si", 0.2547, 0.747, 0.083], ["Si", 0.5031, 0.9969, 0.0842], ["Si", 0.7535, 0.2462, 0.0815], ["Si", 0.501, 0.4971, 0.0811], ["Si", 0.7528, 0.7465, 0.0797], ["Ge", 0.1135, 0.3766, 0.0431], ["Si", 0.3872, 0.127, 0.0451], ["Ge", 0.13, 0.8755, 0.043], ["Si", 0.3781, 0.6241, 0.0406], ["Ge", 0.6203, 0.3627, 0.0394], ["Si", 0.8858, 0.1312, 0.0381], ["Ge", 0.618, 0.8692, 0.04], ["Si", 0.8826, 0.632, 0.0347], ["Si", 0.9882, 0.2758, 0.9959], ["Ge", 0.2798, 0.9909, 0.0037], ["Si", 0.0357, 0.7455, 0.9966], ["Ge", 0.2238, 0.5197, 0.0019], ["Si", 0.5146, 0.217, 0.9981], ["Ge", 0.7337, 0.0178, 0.0019], ["Si", 0.4739, 0.7652, 0.9984], ["Ge", 0.7686, 0.4698, 0.9992], ["O", 0.7221, 0.6642, 0.7848], ["O", 0.0248, 0.3544, 0.791], ["Er", 0.1811, 0.8957, 0.9213], ["O", 0.1608, 0.1875, 0.7511], ["Er", 0.0484, 0.4643, 0.6484], ["Er", 0.2188, 0.5851, 0.9029], ["O", 0.8453, 0.579, 0.6793], ["O", 0.1039, 0.2249, 0.8596], ["O", 0.631, 0.3407, 0.5329], ["O", 0.1158, 0.8995, 0.6396], ["Nb", 0.6898, 0.9677, 0.6032], ["Nb", 0.9916, 0.3666, 0.8462], ["O", 0.4582, 0.7853, 0.7528], ["Er", 0.2564, 0.2615, 0.9358], ["Nb", 0.4254, 0.8821, 0.8739], ["O", 0.0184, 0.8396, 0.96], ["Nb", 0.8317, 0.612, 0.7435], ["O", 0.659, 0.1683, 0.8971], ["O", 0.6913, 0.4836, 0.9512], ["Er", 0.059, 0.6957, 0.8276], ["O", 0.4735, 0.7674, 0.832], ["O", 0.862, 0.8813, 0.4241], ["Nb", 0.4987, 0.7473, 0.4616], ["O", 0.4964, 0.9559, 0.9217], ["O", 0.6198, 0.1221, 0.9804], ["O", 0.776, 0.7958, 0.7175], ["O", 0.8687, 0.0405, 0.7219], ["O", 0.6288, 0.1181, 0.4308], ["O", 0.4641, 0.5031, 0.5847], ["Er", 0.7039, 0.8227, 0.8271], ["Er", 0.0045, 0.2554, 0.4682], ["O", 0.12, 0.6433, 0.6547], ["O", 0.4918, 0.7356, 0.5157], ["O", 0.5978, 0.6985, 0.663], ["O", 0.0413, 0.0584, 0.811], ["O", 0.6571, 0.5647, 0.8768], ["O", 0.3192, 0.0612, 0.6931], ["Nb", 0.6731, 0.6508, 0.9235], ["Er", 0.9021, 0.8305, 0.9044], ["O", 0.8314, 0.4304, 0.8455], ["O", 0.5968, 0.2866, 0.778], ["O", 0.3138, 0.5811, 0.7525], ["Er", 0.494, 0.7002, 0.5772], ["O", 0.7019, 0.5481, 0.6005], ["Nb", 0.4139, 0.364, 0.8413], ["O", 0.8885, 0.7771, 0.8411], ["O", 0.9839, 0.3245, 0.607], ["O", 0.8509, 0.7983, 0.6326], ["O", 0.1338, 0.6443, 0.9789], ["O", 0.8938, 0.2285, 0.5277], ["O", 0.4698, 0.5055, 0.8116], ["O", 0.7709, 0.9623, 0.9515], ["O", 0.5451, 0.9929, 0.709], ["O", 0.6719, 0.7474, 0.4466], ["O", 0.5959, 0.3435, 0.8528], ["Nb", 0.2192, 0.774, 0.6457], ["Nb", 0.6564, 0.0058, 0.9098], ["Er", 0.9579, 0.1683, 0.7659], ["O", 0.6802, 0.8091, 0.8943], ["O", 0.3564, 0.3161, 0.7284], ["O", 0.3191, 0.8061, 0.6914], ["Nb", 0.7493, 0.6688, 0.6418], ["O", 0.2575, 0.5954, 0.8383], ["Er", 0.7105, 0.1837, 0.5036], ["O", 0.8759, 0.3602, 0.9785], ["O", 0.5772, 0.9751, 0.8524], ["O", 0.3735, 0.5146, 0.6647], ["O", 0.653, 0.8071, 0.5899], ["O", 0.982, 0.6314, 0.7653], ["Er", 0.4735, 0.1372, 0.6561], ["O", 0.5028, 0.578, 0.4445], ["O", 0.1263, 0.3693, 0.6966], ["Nb", 0.5241, 0.3421, 0.7316], ["O", 0.8314, 0.6727, 0.9365], ["O", 0.9864, 0.4379, 0.4479], ["O", 0.4275, 0.1883, 0.838], ["O", 0.3284, 0.7531, 0.6042], ["Er", 0.6299, 0.1541, 0.8277], ["O", 0.5694, 0.504, 0.7291], ["Nb", 0.7209, 0.9512, 0.7234], ["O", 0.3701, 0.3853, 0.4235], ["Nb", 0.3513, 0.4132, 0.6232], ["O", 0.35, 0.012, 0.7738], ["O", 0.247, 0.0534, 0.9557], ["O", 0.192, 0.2451, 0.4516], ["O", 0.5456, 0.7033, 0.9609], ["O", 0.0323, 0.9906, 0.893], ["O", 0.7338, 0.9946, 0.6583], ["Er", 0.7318, 0.3607, 0.899], ["O", 0.0932, 0.7396, 0.8895], ["O", 0.2777, 0.3328, 0.8072], ["O", 0.1343, 0.6189, 0.4234], ["O", 0.8061, 0.9961, 0.871], ["O", 0.7201, 0.071, 0.5576], ["O", 0.7985, 0.2553, 0.4516], ["Nb", 0.6158, 0.3947, 0.5839], ["O", 0.4308, 0.2646, 0.9627], ["Er", 0.2418, 0.1324, 0.8155], ["Nb", 0.9514, 0.1002, 0.8593], ["O", 0.5344, 0.0157, 0.6107], ["O", 0.0657, 0.126, 0.677], ["O", 0.3639, 0.8568, 0.9848], ["O", 0.692, 0.9661, 0.7773], ["O", 0.3082, 0.2573, 0.6498], ["O", 0.3284, 0.3943, 0.8872], ["O", 0.3368, 0.7645, 0.9031], ["O", 0.7392, 0.2901, 0.6058], ["O", 0.9074, 0.0663, 0.6064], ["Nb", 0.2004, 0.1974, 0.6957], ["O", 0.4988, 0.295, 0.6103], ["O", 0.2001, 0.4476, 0.6066], ["O", 0.2463, 0.4567, 0.9539], ["O", 0.8371, 0.175, 0.8152], ["O", 0.9914, 0.0695, 0.4497], ["O", 0.9014, 0.2518, 0.8867], ["Nb", 0.3962, 0.9317, 0.7304], ["O", 0.0647, 0.5042, 0.8652], ["O", 0.4981, 0.9254, 0.4491], ["O", 0.5859, 0.2537, 0.6904], ["O", 0.3296, 0.7524, 0.4443], ["O", 0.2188, 0.7822, 0.7958], ["O", 0.2918, 0.9785, 0.8647], ["Er", 0.1975, 0.4161, 0.7571], ["Nb", 0.8813, 0.2171, 0.5843], ["Er", 0.6702, 0.4793, 0.8088], ["O", 0.8009, 0.4562, 0.7556], ["Er", 0.4525, 0.6427, 0.7065], ["O", 0.0796, 0.2417, 0.9612], ["Nb", 0.3468, 0.6767, 0.8], ["Er", 0.9431, 0.9716, 0.6598]]}, "definitions": "The barrier for holes is the channel's valence edge less the insulator's, and that for electrons is the insulator's conduction edge less the channel's. By our own rule, the glass's valence edge passes over one filled level for every 20 anions, which in oxides usually puts it 0.2 to 0.7 eV under the highest, and with nitrogen can put it further. Its conduction edge passes over up to as many empty levels that are spread over fewer than ten atoms.", "run_times": ["r²SCAN and HSE06 on the channel's crystal in our DFT code (8 atoms): 120 s on 16 vCPUs (Intel Xeon).", "melt, quench and vibrations of the glass with PET-MAD, 6 runs (102 atoms): 1,194 to 3,096 s each on 4 vCPUs (AMD EPYC, Intel Xeon).", "r²SCAN relaxation of the glass in our DFT code, 6 runs (102 atoms): 363 to 1,024 s each on 16 vCPUs (AMD EPYC, Intel Xeon).", "levels of the glass in our DFT code, once with HSE06 and twice with dielectric-dependent PBE0, 6 runs (102 atoms): 298 to 572 s each on 16 vCPUs (AMD EPYC, Intel Xeon).", "melt and quench of the insulator on the channel with PET-MAD, 10 runs (218 atoms): 620 to 1,267 s each on 16 vCPUs (AMD EPYC, Intel Xeon).", "r²SCAN relaxation of the stack in our DFT code, 10 runs (218 atoms): 246 to 762 s each on 16 vCPUs (AMD EPYC, Intel Xeon)."]}